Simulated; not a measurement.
{"formula": "Tb2SnS5", "space_group": "Pbam", "property": "band gap", "method": {"name": "HSE06, without phonons or spin–orbit coupling, but for the values that name the coupling", "program": "our DFT code", "known_error": "In our tests on six semiconductors with 4f electrons in the core, HSE06's gap was narrower than the measured one, mostly an edge of absorption, by 0.35 eV on average and by up to 0.6."}, "notes": ["HSE06's band edges were sought on its k-mesh, at points where the ground state's bands lie at or near their edges, and where its own levels pointed to a narrower gap. So a place that symmetry doesn't fix is usually taken from those bands, and is only rough.", "Real 4f levels can lie within the gap, and absorb light below it.", "Coordinates of k are in the reciprocal axes of the conventional cell.", "The remaining notes are on the crystal's structure and ground state.", "Tb is calculated as trivalent, with its 4f electrons held in the core, so their moment and levels are left out. Its PAW file is pslibrary's, regenerated with an added f projector that was set by agreement with VASP.", "The ground state's values with spin–orbit coupling are our DFT code's without it, plus the changes that VASP finds in r²SCAN, since our DFT code can't add it with our PAW files that hold 4f electrons in the core."], "caution": "Some of these results are doubtful; see the notes after them.", "values": {"band_gap_eV": 0.92, "gap_type": "indirect", "valence_top_at": "near k = (0, 0, 0.12)", "conduction_bottom_at": "Γ", "least_direct_gap_eV": 0.98, "least_direct_gap_at": "Γ", "band_gap_with_spin_orbit_eV": 0.92, "least_direct_gap_with_spin_orbit_eV": 0.98}, "structure": {"cell": {"a": 7.758, "b": 11.346, "c": 3.809}, "sites": [["Tb", "4g", 0.0277, 0.3268, 0], ["Sn", "2b", 0, 0, 0.5], ["S", "2d", 0, 0.5, 0.5], ["S", "4g", 0.1686, 0.0964, 0], ["S", "4h", 0.1765, 0.806, 0.5]], "relaxed_in": "r²SCAN", "starting_structure": "a measured one from the Crystallography Open Database"}, "ground_state": {"method": "r²SCAN", "program": "our DFT code", "energy_above_hull_meV_per_atom": 8, "band_gap_eV": 0.46, "band_gap_with_spin_orbit_eV": 0.46, "magnetic_order_without_4f_moments": "none"}, "notes_on_the_results": {"notes": ["At their nearest, the two edges' k-points lie 0.19 Å⁻¹ apart.", "Spin–orbit coupling doesn't change the gap in VASP's r²SCAN on this structure, and so is taken not to change HSE06's. That is only an estimate. The least direct gap with it is estimated in the same way. The coupling can't be added in our DFT code, since our PAW files with 4f electrons in the core are only scalar-relativistic."]}, "run_times": {"this_property": ["Our DFT code, HSE06 single point with band energies (16 atoms, 48 k-points, bands at 1 k-point): 2.1 min on 16 vCPUs (AMD EPYC)."]}}